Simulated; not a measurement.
{"formula": "Cu2HgSiTe3Se", "space_group": "Cm", "property": "refractive index and optical absorption", "method": {"name": "r²SCAN+rVV10 by independent particles, moved to HSE06's gap, without excitons, local fields, phonons or spin–orbit coupling", "program": "dft", "known_error": "In our tests on 54 crystals with direct gaps over 1.2 eV, it missed the refractive index measured below the gap by 3% on average, while Abbe numbers were about a quarter too high, and absorption near the edge was often only half the measured."}, "notes": ["The onsets share the error of HSE06's gap. In our tests on 80 compounds of Cu or Ag, HSE06 missed the measured gap by 0.35 eV on average, and was usually too narrow.", "The remaining notes are on the crystal's structure and ground state.", "r²SCAN+rVV10 puts Cu's and Ag's filled d levels too high, so such a compound's gap is typically 0.6 to 1.1 eV too narrow, and can close.", "With spin–orbit coupling a gap in r²SCAN+rVV10 is usually too narrow, so it needn't be nearer the real one than the gap without."], "caution": "Some of these results are doubtful; see the notes after them.", "values": {"refractive_index_at_long_wavelengths": 3.35, "electronic_permittivity": 11.2, "refractive_index_at_589_nm": 3.87, "refractive_index_at_589_nm_by_polarisation": {"at 15° from a": 3.67, "along b": 3.95, "at 21° from c": 3.98}, "birefringence_at_long_wavelengths": 0.169, "birefringence_at_589_nm": 0.314, "abbe_number": null, "onset_of_direct_absorption_at_1_per_μm_eV": 0.91, "onset_above_band_gap_eV": 0.21, "onset_of_direct_absorption_at_10_per_μm_eV": 1.83, "direct_absorption_at_589_nm_per_μm": 18, "efficiency_of_an_ideal_solar_cell_0.5_μm_thick_by_direct_absorption_percent": 20.2}, "structure": {"cell": {"a": 8.51, "b": 8.543, "c": 7.121, "beta": 126.05}, "sites": [["Cu", "4b", 0, 0.2365, 0], ["Hg", "2a", 0.5011, 0, 0.4891], ["Si", "2a", 0.0069, 0, 0.4757], ["Te", "2a", 0.6368, 0, 0.2091], ["Te", "4b", 0.1328, 0.2275, 0.7585], ["Se", "2a", 0.0989, 0, 0.2275]], "relaxed_in": "r²SCAN+rVV10", "starting_structure": "a calculated one from the Open Quantum Materials Database"}, "ground_state": {"method": "r²SCAN+rVV10", "program": "dft", "energy_above_hull_meV_per_atom": 23, "magnetic_order": "none"}, "notes_on_the_results": {"notes": ["Every transition is moved up by 0.55 eV, which makes the least direct gap 0.81 eV, as in HSE06. The band gap in HSE06 is 0.71 eV, and without phonons nothing is absorbed between the two.", "The transition across r²SCAN+rVV10's least direct gap, at Γ, is allowed: its Kane energy 2|p|²/m is 1.59 eV, as a mean over polarisations. Another strong transition lies only 0.11 eV higher, and isn't counted.", "Some polarisation reaches 1 per μm at 0.82 eV, and at 1.04 eV all of them do, a spread of 0.21 eV. The first polarisation lies at 51° from a and the last at 17° from c, 88° apart.", "Up to 8 eV, the mean ε₂, smoothed, has a peak of 13 at 3.8 eV.", "Light of 589 nm lies above the direct gap, so the index there is the real part of a complex one, which we haven't tested and which can change fast with the wavelength. The mean index doesn't rise from 656 nm to 486, where it is 3.75 and 3.37, so it has no Abbe number.", "Sunlight (AM1.5G) offers 60.3 mA/cm² above the band gap of 0.71 eV, of which a film 500 nm thick on a mirror, with no reflection at its front, absorbs 51.5 by direct transitions. With only the radiative loss of a perfect absorber with that gap, a film's efficiency would be 20.2%. That is as uncertain as the absorption near the edge.", "The shift exceeds the gap that it corrects, so the strength of the absorption near the edge is uncertain. If p, d or f levels of Hg and Te form a band edge, spin–orbit coupling mixes them, which can shrink the spread between polarisations.", "Spin–orbit coupling, which is left out, narrows the least direct gap by 0.14 eV, and may move the onsets by as much."]}, "run_times": {"this_property": ["HSE06 single point with band energies, 2 runs (8 atoms, 75 k-points): 35 s (bands at 5 k-points) and 41 s (bands at 2 k-points) on 16 vCPUs (AMD EPYC).", "HSE06 single point (8 atoms, 75 k-points): 67 s on 16 vCPUs (AMD EPYC).", "r²SCAN+rVV10 single point with independent-particle optics, 2 runs (8 atoms, 147 k-points): 49 s (1 k-point for the optics, 11 empty bands) and 24 min (39 empty bands) on 4 vCPUs (AMD EPYC).", "Together these used 2.3 vCPU-hours."]}}